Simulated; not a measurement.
{"formula": "Au2S", "space_group": "Cmcm", "property": "Bader charges", "method": {"name": "r²SCAN, with Bader's analysis of the density", "program": "our DFT code", "known_error": "In our tests on over 100 crystals, our DFT code's and VASP's mean charges of an element differed by 0.01 e in the median, and by about 0.3 e at most, in perchlorates, where our DFT code's match a calculation with all the electrons."}, "notes": ["A Bader charge is not an oxidation state: in a salt it's usually smaller, and in an alloy it also counts how the atoms share the space.", "Our own script averages the atoms' charges, and gives any maximum of the density on a bond between two like atoms of a non-metal or metalloid to those atoms.", "The values leave out spin–orbit coupling."], "caution": "The crystal's structure or ground state is in some doubt; see the notes after the results.", "values": {"mean_charges_e": {"Au": 0.17, "S": -0.34}, "mean_basin_volumes_Å3": {"Au": 26.0, "S": 19.6}}, "structure": {"cell": {"a": 4.496, "b": 8.749, "c": 7.28}, "sites": [["Au", "4a", 0, 0, 0], ["Au", "4c", 0, 0.2606, 0.25], ["S", "4c", 0, 0.8361, 0.25]], "relaxed_in": "r²SCAN", "starting_structure": "a calculated one from the Alexandria database"}, "ground_state": {"method": "r²SCAN", "program": "our DFT code", "energy_above_hull_meV_per_atom": 78, "magnetic_order": "none"}, "notes_on_the_results": {"notes": ["The remaining notes are on the crystal's structure and ground state.", "The crystal lies 78 meV per atom above another structure of this formula, a measured one (COD 1510461) in space group Pn-3m.", "In r²SCAN, a gap as narrow as this crystal's is often half the real one, or less."]}, "run_times": {"this_property": ["Our DFT code, r²SCAN single point with Bader charges (6 atoms, 320 k-points): 11 s on 4 vCPUs (AMD EPYC)."]}}